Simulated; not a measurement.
{"formula": "RbPb2Br5", "space_group": "I4/mcm", "property": "an insulator's band gap by Slater's half-occupation idea, a semilocal stand-in for GW", "method": {"name": "the DFT-1/2 method, starting from the crystal as relaxed in r²SCAN+rVV10", "program": "VASP 6.6.1; Quantum ESPRESSO 7.5 for the free atoms' tabulated potentials", "run_in": "PBEsol-1/2", "in_general": "Ferreira, Marques and Teles's method (2008) adds to PBEsol the change in an atom's potential on losing half an electron, cut off to give the widest gap. It is self-consistent, without spin–orbit coupling. Against Tran and Blaha's measured gaps (2017), ours average 0.3 eV too wide for 32 semiconductors (at worst 1.0), and too narrow for five wide-gap oxides (0.5), seven wide-gap halides (1.0), and copper(I) oxide and halides (0.9). Quantum ESPRESSO's atomic code gives that change in the potential, and VASP the levels. Our own scripts trim the change, add it to the PAW data, choose the shells and radii, and find the band edges.", "caveats": ["Its base functional and its rule for d shells were kept here partly because the alternatives overshot measured gaps further, and this crystal may have been among those compared."]}, "notes": ["In plain PBEsol, the valence top's projection on the atoms' orbitals is 81% Br p and 18% Pb s. Half an electron was taken from Br 4p."], "caution": "Some of these results are doubtful; see the notes after them.", "structure": {"cell": {"a": 8.394, "c": 14.41}, "sites": [["Rb", "4a", 0, 0, 0.25], ["Pb", "8h", 0.1633, 0.6633, 0], ["Br", "4c", 0, 0, 0], ["Br", "16l", 0.1549, 0.6549, 0.3629]], "relaxed_in": "r²SCAN+rVV10", "starting_structure": "a measured one from the Crystallography Open Database"}, "values": {"band_gap_in_PBEsol-1/2_in_eV": 4.29, "excess_of_the_least_direct_gap_over_the_band_gap_in_PBEsol-1/2_in_eV": 0.12}, "notes_on_the_results": {"notes": ["Band gap in PBEsol-1/2, by VASP, on the structure that r²SCAN+rVV10 gave: 4.29 eV, indirect, from a point near k = (0.23, 0.23, 0.97) to the zone-boundary point k = (0, 0, 1). At their nearest, the two edges' k-points lie 0.25 Å⁻¹ apart. The least direct gap is 4.41 eV, at the zone-boundary point k = (0, 0, 1). Here k is in the reciprocal axes of the conventional cell.", "The radius was scanned on a coarser k-mesh, where plain PBEsol gives a gap of 2.89 eV. With Br 4p's potential cut off at 1.58, 1.85 and 2.16 Å, the gap is 4.09, 4.29 and 4.20 eV, so 1.91 Å was taken, at the peak of a curve through those.", "With the correction, Pb 6s holds 24% of the top on that mesh, short of the quarter from which a shell is corrected. Correcting it too would give 4.48 eV there, in place of 4.30. That threshold is only a convention, and a like crystal may fall on its other side.", "With the correction, the projection is 74% Br p and 25% Pb s at the valence top, and 86% Pb p and 11% Br d at the conduction bottom. Spin–orbit coupling, which is left out, would lower a bottom of Pb p and narrow the gap.", "Band gap in r²SCAN+rVV10 itself, by our DFT code in the ground state: 3.35 eV, indirect, from a point near k = (0.56, 0, 0.03) to the zone-boundary point k = (0, 0, 1)."]}, "run_times": {"this_calculation": ["VASP, PBEsol-1/2 ground state and band-edge search, with the coarser runs that choose the correction (16 atoms, 16 k-points): 12 min on 16 vCPUs (Intel Xeon)."]}}